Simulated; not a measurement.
{"formula": "C6H15ClN2O", "space_group": "P2_1", "property": "Bader charges", "method": {"name": "r²SCAN+rVV10, with Bader's analysis of the density", "program": "our DFT code", "known_error": "In our tests on over 100 crystals, our DFT code's and VASP's mean charges of an element differed by 0.01 e in the median, and by about 0.3 e at most, in perchlorates, where our DFT code's match a calculation with all the electrons."}, "notes": ["Sites are numbered by element in the order of the structure's list, and are given only where an element's atoms differ by 0.05 e or more.", "A Bader charge is not an oxidation state: in a salt it's usually smaller, and in an alloy it also counts how the atoms share the space.", "Our own script averages the atoms' charges, and gives any maximum of the density on a bond between two like atoms of a non-metal or metalloid to those atoms.", "The remaining notes are on the crystal's structure and ground state.", "In a crystal of molecules, the gap in r²SCAN+rVV10 was typically 35 to 45% narrower than by G₀W₀ in our tests."], "values": {"mean_charges_e": {"C": 0.32, "H": 0.17, "O": -1.26, "N": -1.24, "Cl": -0.77}, "charges_of_unlike_sites_e": {"C1": -0.03, "C2": 0.3, "C3": 1.56, "C4": 0.05, "C5": 0.02, "C6": -0.02, "H1": 0.01, "H2": 0.08, "H3": 0.0, "H4": 0.01, "H5": 0.03, "H6": 0.51, "H7": -0.01, "H8": -0.02, "H9": 0.48, "H10": 0.49, "H11": 0.49, "H12": 0.48, "H13": 0.02, "H14": 0.02, "H15": 0.01, "N1": -1.16, "N2": -1.32}, "mean_basin_volumes_Å3": {"C": 7.8, "H": 5.6, "O": 16.5, "N": 14.4, "Cl": 32.6}}, "structure": {"cell": {"a": 7.607, "b": 4.76, "c": 12.148, "beta": 95.32}, "sites": [["C", "2a", 0.0429, -0.0296, 0.3644], ["C", "2a", 0.0747, 0.6515, 0.8225], ["C", "2a", 0.0779, 1, 0.1312], ["C", "2a", 0.1218, 0.5053, 0.7163], ["C", "2a", 0.2681, 0.6646, 0.6641], ["C", "2a", 0.3591, 0.4878, 0.5817], ["H", "2a", 0.0085, 0.8823, 0.4425], ["H", "2a", 0.041, 0.8719, 0.8071], ["H", "2a", 0.1068, 0.1735, 0.3821], ["H", "2a", 0.1407, 0.8315, 0.3324], ["H", "2a", 0.1729, 0.297, 0.7411], ["H", "2a", 0.183, 0.6723, 0.9872], ["H", "2a", 0.2116, 0.8556, 0.6243], ["H", "2a", 0.2681, 0.4189, 0.5121], ["H", "2a", 0.242, 0.3433, 0.1516], ["H", "2a", 0.2972, 0.4585, 0.9079], ["H", "2a", 0.3155, 0.8078, 0.8979], ["H", "2a", 0.3388, 0.0312, 0.1127], ["H", "2a", 0.3684, 0.7367, 0.728], ["H", "2a", 0.418, 0.3015, 0.6228], ["H", "2a", 0.4643, 0.6067, 0.5478], ["O", "2a", 0.056, 0.7544, 0.0974], ["N", "2a", 0.2268, 0.6455, 0.9092], ["N", "2a", 0.2296, 0.137, 0.1324], ["Cl", "2a", 0.4832, 0.1423, 0.8733]], "relaxed_in": "r²SCAN+rVV10", "starting_structure": "a measured one from the Crystallography Open Database"}, "ground_state": {"method": "r²SCAN+rVV10", "program": "our DFT code", "energy_above_hull_meV_per_atom": 74, "magnetic_order": "none"}, "notes_on_the_results": {"notes": ["The basins leave out 5% of the cell, where the density is under 0.001 electrons per bohr³.", "The remaining notes are on the crystal's structure and ground state.", "Its volume ends 6% smaller than in the measured structure from which it began. The calculation leaves out thermal and zero-point expansion."]}, "run_times": {"this_property": ["Our DFT code, r²SCAN+rVV10 single point with Bader charges (50 atoms, 100 k-points): 33 s on 16 vCPUs (AMD EPYC)."]}}